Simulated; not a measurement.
{"formula": "Hg2(AsO4)F", "space_group": "C2/c", "property": "point defect", "of": {"defect": "Si on As's site"}, "method": {"name": "HSE06 supercell at one k-point, with the atoms held where r²SCAN left them after a search in PBEsol, and corrected for its size", "program": "VASP 6.6.1, with our DFT code for the band gap and the permittivities, and pydefect 0.10.1 for the correction", "known_error": "Only two deep acceptors' levels were checked, which were 0.06 and 0.13 eV deeper than measured; it binds localised holes less deeply than our study in r²SCAN, by up to 2 eV in the widest gaps."}, "notes": ["Charges from +1 to −1 were calculated, in a supercell of 96 atoms whose images lie 11.8 Å apart. There, at one mean-value k-point, away from Γ, VASP relaxed seven defect structures with PBEsol, and then, with r²SCAN, the best at each charge that the defect held. A relaxation stops, often at its first step in the second functional, once it is predicted to gain under 4 meV more in the first or 8 meV in the second, and that gain is counted. One that runs out of steps may have up to 50 meV left. The size correction (after Kumagai and Oba) uses a static permittivity of 10.7 to 15.9 by axis.", "Only the nearest neighbours are listed, so longer bonds may be left out.", "The remaining notes are on the crystal's structure and ground state.", "The gap in r²SCAN is typically 20 to 30% too narrow, by our tests."], "caution": "Some of these results are doubtful; see the notes after them.", "structure": {"cell": {"a": 14.915, "b": 6.748, "c": 11.815, "beta": 124.04}, "sites": [["Hg", "8f", 0.0527, 0.2473, 0.4868], ["Hg", "8f", 0.1518, 0.3871, 0.8414], ["As", "8f", 0.1777, 0.1076, 0.3053], ["O", "8f", 0.0852, 0.0593, 0.1381], ["O", "8f", 0.1358, 0.2995, 0.3575], ["O", "8f", 0.1878, 0.0847, 0.904], ["O", "8f", 0.2034, 0.3414, 0.6752], ["F", "8f", 0.0124, 0.4147, 0.8913]], "relaxed_in": "r²SCAN", "starting_structure": "a guess, made by putting other elements into another crystal's structure, and relaxing or resizing it with learned potentials"}, "values": {"host_band_gap_eV": 2.21, "stable_charges": [0, -1], "further_charges_may_be_stable": true, "transition_levels": [{"charges": "0/-1", "above_valence_band_eV": null, "below_conduction_band_eV": null}]}, "ground_state": {"method": "r²SCAN", "program": "our DFT code", "energy_above_hull_meV_per_atom": 0, "magnetic_order": "none"}, "notes_on_the_results": {"notes": ["VASP then ran HSE06 on two of the defect's structures and on the perfect cell, with the atoms held. Those are the states that were stable in r²SCAN or might become so, and the hybrid hasn't tested any other charge. The valence-band top is the perfect cell's highest level, moved by r²SCAN's step from its k-point to the true top, and the gap of 2.2 eV is HSE06's by our DFT code. These values leave out spin–orbit coupling, which narrows the ground state's gap by 0.05 eV.", "As the Fermi level rises through the gap, the defect's charge goes from 0 to −1. (0/−1) isn't settled: at a charge of 0, the study in r²SCAN, with self-interaction taken out, traps its hole, and the hybrid binds it less than that study does, and by under 0.6 eV if at all, on a structure from that study. It isn't known whether the defect can turn positive.", "Counting from the valence-band top, the study from r²SCAN's energies, in the same gap, has (0/−1) at 0.74 eV. That study's energy at a charge of 0 isn't plain r²SCAN's, whose self-interaction tends to spread a carrier. The trapped hole's energy is taken from its orbital, as calculated in the same structure without that carrier.", "At a charge of −1, it has 4 O at 1.63 Å, where As had 4 O at 1.69 Å.", "With self-interaction taken out, the study in r²SCAN traps a hole 0.74 eV from the valence-band top, at a charge of 0. Methods can differ by half an eV or more on such a carrier, even on one structure.", "These further numbers aren't settled. A state at a charge of 0 isn't counted, since a carrier is bound less than in r²SCAN with its self-interaction taken out. If it is counted, then by HSE06's own states, at 0 and −1, (0/−1) lies 0.43 eV above the valence-band top.", "No starting structure put a second hole into the first one's distortion, so a state with two may lie lower than any here, which would deepen its level or add one."]}, "run_times": {"this_property": ["Our DFT code, r²SCAN single point (32 atoms, 24 k-points): 27 s on 4 vCPUs (Intel Xeon).", "Our DFT code, r²SCAN single point (32 atoms, 72 k-points): 18 s on 16 vCPUs (Intel Xeon).", "Our DFT code, HSE06 single point with band energies (32 atoms, 45 k-points, bands at 1 k-point): 8.7 min on 32 vCPUs (Intel Xeon).", "Our DFT code, r²SCAN single point with band energies (32 atoms, 45 k-points, bands at 4 k-points): 13 s on 16 vCPUs (AMD EPYC).", "Our DFT code, r²SCAN DFPT Γ-point phonons, permittivity and Born charges with their ground state (32 atoms, 60 k-points, further k-points of its own for the field's response): 14 min on 16 vCPUs (Intel Xeon).", "pydefect, finite-size charge corrections, 14 runs: 2 to 4 s each on 4 vCPUs, summing to 32 s.", "Its runs, timed or not, include those on the perfect crystal, and the semilocal search for the defect's structures."]}}